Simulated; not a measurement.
{"material": "Pm-3m RuAl(110) on Fd-3m ZrW₂(110)", "family": "joints between two conductors", "design": {"substrate": "ZrW2", "film": "RuAl", "fit": 1}, "method": "One abrupt interface between two stoichiometric slabs in vacuum, at 0 K, with the film strained to the substrate. Indices are on the axes of each space group's standard setting. Each crystal was relaxed beforehand in r²SCAN+rVV10 in VASP. The learned potential PET-MAD ranked its faces and endings, and with D3 chose the arrangement, and but for magnetic metals and some other magnets set the film's thinning and inner displacements and each slab's far face, which DFT holds as they are. r²SCAN+rVV10 in our DFT code (PAW, 480 eV, dipole correction) relaxed up to 6 Å on each side of the interface, and the same atoms of each slab alone, for up to three pairs of endings. The values are those of the pair with the highest work of separation less the cost of its two cuts, which is the potential's less what the bare slabs gain in DFT.", "check_against_measurements": {"summary": "The works were compared with published values for 30 pairs. The 6 pairs of solid elements, whose values rest on estimated surface energies, were 0.27 J/m² off (root mean square), but the 24 of a metal on a carbide, nitride or boride, mostly measured as liquid drops and then raised by 28% (the median by which the solid metals' calculated surface energies exceed their liquids' measured surface tensions), were 1.3 J/m² too high on average, and their differences hardly beat predicting none (1.15 against 1.26 J/m²). The work functions of 41 faces, nearly all of elements, were 0.31 eV off, and 0.11 eV too low on average. Works between other compounds, and the distance, are unchecked. About a fifth of the library was added after this comparison: most of its magnets, ordered alloys and semimetals, every crystal of over 24 atoms, and those with Pr, Nd or a noble gas.", "properties": {"work of separation": {"bar": "missed, with an error in a change of 1.18 J/m², against a bar of 0.45 and 1.44 for predicting no change", "least_change_taken_as_resolved": "1.45 J/m²"}, "contact potential": {"bar": "missed, with an error in a change of 0.41 eV, against a bar of 0.30 and 0.82 for predicting no change", "least_change_taken_as_resolved": "0.45 eV"}}}, "warnings": ["Nothing tests how far the two crystals would react in time, or whether this interface could be grown. Other faces, endings or oxygen contents can give very different values."], "substrate": {"formula": "ZrW2", "space_group": "Fd-3m", "lattice_lengths_A": [7.607, 7.607, 7.607], "face": "(110)", "cells_in_the_ending": 1, "outer_planes_before_relaxing": "Zr₂W₂, W₂ at 1.3 Å, Zr₂W₂ at 2.7 Å", "on_the_relaxed_bare_face": "each element's outermost atom lies at a depth of 0.0 Å for W and 0.0 Å for Zr", "bare_work_function_eV": 4.07}, "film": {"formula": "RuAl", "space_group": "Pm-3m", "lattice_lengths_A": [2.979, 2.979, 2.979], "face": "(110)", "cells_in_the_ending": 1, "outer_planes_before_relaxing": "RuAl, RuAl at 2.1 Å", "on_the_relaxed_bare_face": "each element's outermost atom lies at a depth of 0.0 Å for Ru and 0.0 Å for Al", "note": "The lattice lengths are the unstrained crystal's, and the bare levels the strained film's.", "bare_work_function_eV": 4.75}, "fit": "3 cells of RuAl(110) on 1 of ZrW₂(110), with [1-11] along [1-10], in 40.9 Å² and 66 atoms; the film is strained by +4.3% and +4.3% in the plane and −2.9% along its normal", "values": {"work_of_separation_J_per_m2": 5.07, "shortest_distance_across_A": 2.54, "contact_potential_eV": 0.68}, "standard_errors": {"work_of_separation_J_per_m2": 0.06, "contact_potential_eV": 0.17, "shortest_distance_across_A": 0.12}, "definitions": {"work_of_separation_J_per_m2": "The energy to part the interface into two relaxed slabs, with the film still strained.", "shortest_distance_across_A": "The shortest distance between an atom of the substrate and one of the film.", "contact_potential_eV": "The film's work function less the substrate's, on the bare faces that join.", "standard_errors": "Rough allowances for tied endings, a field in a slab, charge in r²SCAN's bands or a semimetal's gap on the k-mesh. They aren't statistical, and leave out the method's own error."}, "search": ["the learned potential PET-MAD, with D3's dispersion, relaxed 30 placings of 3 pairs of endings, and has a work of separation of 5.06 J/m² for this one", "ZrW₂ ends, before relaxing and in one cell of its face, in Zr₂W₂, W₂ at 1.3 Å, Zr₂W₂ at 2.7 Å", "RuAl ends, before relaxing and in one cell of its face, in RuAl, RuAl at 2.1 Å"], "other_endings": ["in the same DFT with ZrW₂ ending in W₂, Zr₂W₂ at 1.3 Å, W₂ at 2.7 Å, which ranks 0.13 J/m² behind: contact potential +1.02 eV and work of separation 4.96 J/m², with a bare work function of 3.73 eV for ZrW₂ and Ru–W nearest across (its joined cell's furthest atom, of W, moved 0.52 Å)", "in the same DFT with ZrW₂ ending in W, Zr₂W₂ at 1.3 Å, W₂ at 2.7 Å (the cut goes through a plane of W₂, and leaves it partly filled, with W), which ranks 0.14 J/m² behind: contact potential +0.61 eV and work of separation 4.94 J/m², with a bare work function of 4.15 eV for ZrW₂ and Al–W nearest across (its joined cell's furthest atom, of Al, moved 0.52 Å)", "another pair of endings ties with the first, in this ranking or in the potential's alone, so its values could have come first"], "bonding": "shortest distance across 2.54 Å (Ru–W, the film's atom first); contacts within 1.17 times their covalent radii and 0.7 Å of both atoms' shortest: Ru–W 9.8 per nm² at 2.54–3.06 Å, Ru–Zr 9.8 per nm² at 2.66–2.68 Å, Al–W 9.8 per nm² at 2.72–2.98 Å, Al–Zr 9.8 per nm² at 2.92–3.35 Å", "structure": {"cell_A": [[5.379, 0.0, 0.0], [0.0, 7.607, 0.0], [0.0, 0.0, 38.4]], "symbols": "W W Zr Zr W W W W Zr Zr W W W W Zr Zr W W W W Zr Zr W W W W Zr Zr W W Ru Al Ru Al Ru Al Ru Al Ru Al Ru Al Ru Al Ru Al Ru Al Ru Al Ru Al Ru Al Ru Al Ru Al Ru Al Ru Al Ru Al Ru Al", "substrate_atoms": 30, "positions_from_the_learned_potential_A": [[2.7, 2.96, 7.16], [0.01, 6.56, 7.15], [2.7, 5.71, 8.33], [0.0, 3.79, 8.33], [1.35, 0.95, 8.21], [4.04, 0.95, 8.21], [0.0, 6.64, 9.62], [2.69, 2.86, 9.62], [5.38, 1.9, 10.93], [2.69, 7.6, 10.93], [4.04, 4.75, 10.97], [1.35, 4.75, 10.97], [2.69, 2.85, 12.31], [0.0, 6.66, 12.31], [2.69, 5.71, 13.66], [0.0, 3.8, 13.66], [1.34, 0.95, 13.66], [4.03, 0.95, 13.66], [0.0, 6.66, 15.0], [2.69, 2.86, 15.0], [5.37, 1.89, 16.33], [2.69, 0.01, 16.33], [4.04, 4.76, 16.38], [1.35, 4.75, 16.36], [2.69, 2.85, 17.72], [5.38, 6.66, 17.71], [2.62, 5.78, 18.95], [0.08, 3.74, 18.96], [1.34, 0.95, 18.88], [4.03, 0.95, 19.05], [4.94, 6.01, 31.25], [4.04, 0.94, 31.23], [3.14, 7.28, 29.23], [0.45, 7.28, 29.27], [4.93, 6.01, 27.23], [4.04, 0.94, 27.21], [3.14, 7.28, 25.19], [0.47, 7.31, 25.18], [4.94, 6.06, 23.15], [4.04, 0.94, 23.17], [3.07, 7.33, 21.09], [0.36, 7.15, 21.02], [1.35, 0.94, 31.25], [0.45, 3.48, 31.23], [4.94, 2.21, 29.23], [2.24, 2.21, 29.27], [1.35, 0.94, 27.23], [0.45, 3.47, 27.21], [4.93, 2.21, 25.19], [2.22, 2.18, 25.18], [1.35, 0.94, 23.08], [0.46, 3.48, 23.19], [5.0, 2.17, 21.09], [2.33, 2.35, 21.02], [3.14, 3.48, 31.25], [2.24, 6.01, 31.23], [1.35, 4.74, 29.23], [4.04, 4.74, 29.27], [3.14, 3.47, 27.23], [2.24, 6.01, 27.21], [1.35, 4.74, 25.19], [4.04, 4.74, 25.19], [3.14, 3.43, 23.15], [2.23, 6.01, 23.19], [1.34, 4.75, 21.1], [4.03, 4.75, 21.32]], "relaxed_positions_A": [[2.7, 2.96, 7.16], [0.01, 6.56, 7.15], [2.7, 5.71, 8.33], [0.0, 3.79, 8.33], [1.35, 0.95, 8.21], [4.04, 0.95, 8.21], [0.0, 6.64, 9.62], [2.69, 2.86, 9.62], [5.38, 1.9, 10.93], [2.69, 7.6, 10.93], [4.04, 4.75, 10.97], [1.35, 4.75, 10.97], [2.69, 2.85, 12.31], [0.0, 6.66, 12.31], [2.69, 5.71, 13.66], [0.0, 3.8, 13.66], [1.34, 0.95, 13.66], [4.03, 0.95, 13.66], [0.0, 6.66, 15.01], [2.69, 2.85, 15.01], [5.38, 1.89, 16.35], [2.69, 0.02, 16.35], [4.03, 4.75, 16.37], [1.34, 4.75, 16.35], [2.69, 2.87, 17.71], [5.38, 6.64, 17.71], [2.62, 5.78, 18.96], [0.07, 3.73, 18.96], [1.35, 0.95, 18.88], [4.03, 0.95, 19.06], [4.94, 6.02, 31.27], [4.04, 0.95, 31.25], [3.14, 7.29, 29.25], [0.45, 7.29, 29.29], [4.93, 6.02, 27.25], [4.04, 0.95, 27.23], [3.14, 7.29, 25.2], [0.47, 7.31, 25.18], [4.94, 6.07, 23.13], [4.04, 0.95, 23.19], [3.09, 7.32, 21.07], [0.4, 7.18, 21.04], [1.35, 0.95, 31.27], [0.45, 3.48, 31.25], [4.93, 2.21, 29.25], [2.24, 2.21, 29.29], [1.35, 0.95, 27.25], [0.45, 3.48, 27.23], [4.93, 2.21, 25.2], [2.22, 2.19, 25.18], [1.35, 0.95, 23.06], [0.46, 3.48, 23.2], [4.98, 2.18, 21.07], [2.29, 2.32, 21.04], [3.14, 3.48, 31.27], [2.24, 6.02, 31.25], [1.35, 4.75, 29.25], [4.04, 4.75, 29.29], [3.14, 3.48, 27.25], [2.24, 6.02, 27.23], [1.35, 4.75, 25.21], [4.04, 4.75, 25.18], [3.13, 3.43, 23.13], [2.24, 6.02, 23.2], [1.35, 4.75, 21.08], [4.04, 4.75, 21.31]], "largest_force_eV_per_A": 0.026}, "run_times": ["structure search with the learned potential PET-MAD and D3 (66 atoms): 165 s on 16 vCPUs (AMD EPYC).", "r²SCAN+rVV10 relaxation of a slab in our DFT code, 7 runs (30 to 66 atoms): 21 to 126 s each on 16 vCPUs (AMD EPYC).", "r²SCAN+rVV10 single point of a slab in our DFT code, 7 runs (30 to 66 atoms): 22 to 112 s each on 16 vCPUs (AMD EPYC, Intel Xeon)."]}